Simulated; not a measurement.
{"formula": "MgBeO2", "space_group": "Pna2_1", "property": "point defect", "of": {"defect": "Li on Mg's site"}, "method": {"name": "DD-RSH-CAM supercell at one k-point, with the atoms held where r²SCAN left them after a search in PBEsol, and corrected for its size", "program": "VASP 6.6.1, with our DFT code for the band gap and the permittivities, and pydefect 0.10.1 for the correction", "known_error": "Four deep acceptors' levels were 0.4 to 1.2 eV deeper than measured."}, "notes": ["Charges from +3 to −1 were calculated, in a supercell of 128 atoms whose images lie 11.1 Å apart. There, at one mean-value k-point, away from Γ, VASP relaxed 16 defect structures with PBEsol, and then, with r²SCAN, the best at each charge that the defect held. A relaxation stops, often at its first step in the second functional, once it is predicted to gain under 4 meV more in the first or 8 meV in the second, and that gain is counted. One that runs out of steps may have up to 50 meV left. The size correction (after Kumagai and Oba) uses a static permittivity of 6.5 to 7.8 by axis.", "VASP then ran DD-RSH-CAM on four of the defect's structures and on the perfect cell, with the atoms held. Those are the states that were stable in r²SCAN or might become so, and the hybrid hasn't tested any other charge. The valence-band top is the perfect cell's highest level, moved by r²SCAN's step from its k-point to the true top, and the gap of 8.7 eV is DD-RSH-CAM's by our DFT code. DD-RSH-CAM's share of exact exchange falls from 100% at short range to 35% at long range, which is the inverse of the crystal's electronic permittivity, and is half way between at 0.3 Å.", "This Li has no valence electron left to give once the defect's charge is −1, so at +1 the further holes are on the host's atoms. Only the nearest neighbours are listed, so longer bonds may be left out.", "The remaining notes are on the crystal's structure and ground state.", "The gap in r²SCAN is typically 20 to 30% too narrow, by our tests."], "caution": "Some of these results are doubtful; see the notes after them.", "values": {"host_band_gap_eV": 8.7, "stable_charges": [1, 0, -1], "further_charges_may_be_stable": true, "transition_levels": [{"charges": "+1/0", "above_valence_band_eV": 1.47, "below_conduction_band_eV": 7.23}, {"charges": "0/-1", "above_valence_band_eV": 2.72, "below_conduction_band_eV": 5.97}]}, "structure": {"cell": {"a": 5.135, "b": 6.017, "c": 4.679}, "sites": [["Mg", "4a", 0.099, 0.1213, 0], ["Be", "4a", 0.0703, 0.6247, 0.0152], ["O", "4a", 0.0468, 0.5982, 0.3634], ["O", "4a", 0.1083, 0.1504, 0.4261]], "relaxed_in": "r²SCAN", "starting_structure": "a calculated one from the Alexandria database"}, "ground_state": {"method": "r²SCAN", "program": "our DFT code", "energy_above_hull_meV_per_atom": 103, "magnetic_order": "none"}, "notes_on_the_results": {"notes": ["As the Fermi level rises through the gap, the defect's charge goes from +1 to 0, then −1. (+1/0) lies 1.47 eV above the valence-band top and 7.23 eV below the conduction-band bottom. (0/−1) lies 2.72 eV above the valence-band top and 5.97 eV below the conduction-band bottom.", "Counting from the valence-band top, the study from r²SCAN's energies, in HSE06's gap of 6.6 eV, has (0/−1) at 1.85 eV. That puts (0/−1) 4.71 eV below HSE06's conduction-band bottom. That study's energy at a charge of 0 isn't plain r²SCAN's, whose self-interaction tends to spread a carrier. The trapped hole's energy is taken from its orbital, as calculated in the same structure without that carrier.", "At a charge of −1, it has 4 O at 1.91 to 2.05 Å, where Mg had 4 O at 1.93 to 2.00 Å. At a charge of 0, with one unpaired electron and 81% of the atoms' spin on one O, it has 3 O at 1.85 to 1.95 Å, where Mg had 4 O at 1.93 to 2.00 Å (of which 1 O is now 2.51 Å away), and lies 0.4 Å off the site. At a charge of +1, it has 4 O at 1.90 to 2.00 Å, where Mg had 4 O at 1.93 to 2.00 Å, and lies 0.3 Å off the site, and one O atom has moved 0.7 Å off its site, and two O have formed a bond of 1.55 Å.", "At a charge of +1, DD-RSH-CAM leaves a force of 1.6 eV/Å, net of any in the perfect cell, on an atom, so that state might gain up to some tenths of an eV by relaxing. With self-interaction taken out, the study in r²SCAN traps a hole 1.85 eV from the valence-band top, at a charge of 0. Methods can differ by half an eV or more on such a carrier, even on one structure.", "No starting structure put a second hole into the first one's distortion, so a state with two may lie lower than any here, which would deepen its level or add one.", "In the study in r²SCAN, the last hole at a charge of +1 is bound hardly more deeply, if at all, than one that traps itself in the perfect crystal, which gains 0.82 eV with its self-interaction avoided. So it may belong or pass to the host, and that charge may not be stable. In our tests on nine oxides of Zn, Cd or main-group metals, DD-RSH-CAM's gap was always wider than the measured one, by 0.7 eV on average. So this gap may be too wide, and levels may lie nearer one edge or both than is given."]}, "run_times": {"this_property": ["Our DFT code, r²SCAN DFPT permittivity and Born charges with their ground state (16 atoms, 72 k-points, further k-points of its own for the field's response): 10 s on 16 vCPUs (AMD EPYC).", "Our DFT code, RPA@r²SCAN dielectric matrix at one q-point with its ground state (16 atoms, 4 k-points, 1,297 empty bands, 150 eV screening cutoff): 26 s on 16 vCPUs (Intel Xeon).", "Our DFT code, DD-RSH-CAM single point (16 atoms, 36 k-points): 31 s on 16 vCPUs (Intel Xeon).", "Our DFT code, DD-RSH-CAM's screened stand-in single point with band energies (16 atoms, 36 k-points, bands at 1 k-point): 32 s on 16 vCPUs (Intel Xeon).", "Our DFT code, r²SCAN single point (16 atoms, 72 k-points): 13 s on 4 vCPUs (Intel Xeon).", "Our DFT code, HSE06 single point with band energies (16 atoms, 36 k-points, bands at 1 k-point): 20 s on 16 vCPUs (Intel Xeon).", "Our DFT code, r²SCAN single point with band energies (16 atoms, 180 k-points, bands at 4 k-points): 17 s on 4 vCPUs (Intel Xeon).", "Our DFT code, r²SCAN DFPT Γ-point phonons, permittivity and Born charges with their ground state (16 atoms, 72 k-points, further k-points of its own for the field's response): 23 s on 16 vCPUs (AMD EPYC).", "pydefect, finite-size charge corrections, 27 runs: 2 to 3 s each on 4 vCPUs, summing to 63 s.", "Its runs, timed or not, include those on the perfect crystal, and the semilocal search for the defect's structures."]}}